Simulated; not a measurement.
{"formula": "La7AsP5", "space_group": "Cmcm", "property": "electric field gradients and quadrupole couplings", "method": {"name": "r²SCAN+rVV10", "program": "dft", "known_error": "In our tests on 74 crystals, none a known magnet or with a U, 83 quadrupole couplings lay typically 10% from the measured ones, but small ones can be far off, and in four salts with nearly degenerate d orbitals Fe's Mössbauer splittings were mostly 1.6 to 3 times too large."}, "notes": ["The gradients are for atoms at rest. Vzz is the tensor's principal value of largest size. A coupling is the size of eQVzz/h, for the isotope's tabulated quadrupole moment Q (Stone, IAEA, INDC(NDS)-0833, 2021). A site's number counts its element's sites in the structure's order.", "The gradients are those of the magnetic state, whose order, uneven filling of the orbitals or slight distortion can give a site a gradient or an asymmetry that the structure's symmetry forbids. Where it makes a site's atoms differ, the largest is given. An NQR line leaves out the hyperfine field of that order, which would split it.", "The remaining notes are on the crystal's structure and ground state.", "r²SCAN+rVV10 can give a metal moments that are too large, or that the real one lacks, and can choose the wrong order."], "caution": "Some of these results are doubtful; see the notes after them.", "values": {"sites": {"La1": {"Vzz_1e21_V_per_m2": -5.44, "asymmetry": 0.44, "isotope": "139La", "quadrupole_coupling_size_MHz": 27.1, "highest_NQR_line_MHz": 5.69}, "La2": {"Vzz_1e21_V_per_m2": 13.1, "asymmetry": 0.0, "isotope": "139La", "quadrupole_coupling_size_MHz": 65.1, "highest_NQR_line_MHz": 13.9}, "La3": {"Vzz_1e21_V_per_m2": 6.63, "asymmetry": 0.08, "isotope": "139La", "quadrupole_coupling_size_MHz": 33.0, "highest_NQR_line_MHz": 7.07}, "La4": {"Vzz_1e21_V_per_m2": 1.22, "asymmetry": 0.2, "isotope": "139La", "quadrupole_coupling_size_MHz": 6.07, "highest_NQR_line_MHz": 1.3}, "As": {"Vzz_1e21_V_per_m2": 5.98, "asymmetry": 0.7, "Vzz_axis": "along c", "isotope": "75As", "quadrupole_coupling_size_MHz": 44.9, "highest_NQR_line_MHz": 24.2}, "P1": {"Vzz_1e21_V_per_m2": -0.83, "asymmetry": 0.35}, "P2": {"Vzz_1e21_V_per_m2": -0.53, "asymmetry": 0.94}, "P3": {"Vzz_1e21_V_per_m2": 0.24, "asymmetry": 0.1}}}, "structure": {"cell": {"a": 4.254, "b": 14.042, "c": 25.018}, "sites": [["La", "4c", 0, 0.4566, 0.25], ["La", "8f", 0, 0.0879, 0.6055], ["La", "8f", 0, 0.1816, 0.1763], ["La", "8f", 0, 0.3628, 0.5353], ["As", "4c", 0, 0.7998, 0.25], ["P", "4a", 0, 0, 0], ["P", "8f", 0, 0.2734, 0.0746], ["P", "8f", 0, 0.4531, 0.6456]], "relaxed_in": "r²SCAN+rVV10", "starting_structure": "a calculated one from the Alexandria database"}, "ground_state": {"method": "r²SCAN+rVV10", "program": "dft", "energy_above_hull_meV_per_atom": 0, "magnetic_order": "ferromagnetic", "kind_of_order_is_decided_in_this_method": false}, "notes_on_the_results": {"notes": ["By Löwdin's projections, As's p orbital along the axis of Vzz holds 1.34 electrons, and the two across it 1.34 each on average. These counts move charge from anions to cations, so they compare only between sites with like neighbours, and to about 0.03 electron. In our tests an imbalance of under 0.2 electron followed the gradient poorly.", "At La1, La2, La3, La4, P1, P2 and P3, a coarser mesh of k-points may change the gradient by up to a quarter, or by 0.04 × 10²¹ V/m² where it is small.", "Where the asymmetry is near 1, Vzz's sign and axis say little.", "The remaining notes are on the crystal's structure and ground state.", "The magnetic order is undecided, since a rougher run with opposed spins, which are slight within the atomic spheres, ended near or below parallel spins and wasn't followed up."]}, "run_times": {"this_property": ["r²SCAN+rVV10 single point with electric field gradients, 2 runs (26 atoms, spin-polarised): 2.3 min (160 k-points) and 2.5 min (80 k-points) on 16 vCPUs (AMD EPYC).", "r²SCAN+rVV10 single point (26 atoms, 160 k-points, spin-polarised): 3.4 min on 16 vCPUs (AMD EPYC).", "Together these used 2.2 vCPU-hours."]}}